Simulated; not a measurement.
{"formula": "Ce2Ru2Pb", "space_group": "Cmmm", "property": "Bader charges", "method": {"name": "r²SCAN, with Bader's analysis of the density", "program": "our DFT code", "known_error": "In our tests on over 100 crystals, our DFT code's and VASP's mean charges of an element differed by 0.01 e in the median, and by about 0.3 e at most, in perchlorates, where our DFT code's match a calculation with all the electrons."}, "notes": ["A Bader charge is not an oxidation state: in a salt it's usually smaller, and in an alloy it also counts how the atoms share the space.", "Our own script averages the atoms' charges, and gives any maximum of the density on a bond between two like atoms of a non-metal or metalloid to those atoms.", "Electrons between the atoms, as in an electride, count as an atom's unless the density has a maximum there.", "The values leave out spin–orbit coupling.", "The remaining notes are on the crystal's structure and ground state.", "r²SCAN leaves the 4f electron of trivalent Ce at the Fermi level, which can make an insulator a metal. A partly filled 4f shell has several states in r²SCAN, and a calculation can end in one that is up to 0.1 eV per atom above the lowest."], "values": {"mean_charges_e": {"Ce": 1.2, "Ru": -0.93, "Pb": -0.53}, "mean_basin_volumes_Å3": {"Ce": 19.9, "Ru": 20.3, "Pb": 32.0}}, "structure": {"cell": {"a": 3.811, "b": 15.778, "c": 3.737}, "sites": [["Ce", "4i", 0, 0.1488, 0], ["Ru", "4j", 0, 0.3227, 0.5], ["Pb", "2c", 0.5, 0, 0.5]], "relaxed_in": "r²SCAN", "starting_structure": "a calculated one from the Alexandria database"}, "ground_state": {"method": "r²SCAN", "program": "our DFT code", "energy_above_hull_meV_per_atom": 22, "magnetic_order": "none"}, "run_times": {"this_property": ["Our DFT code, r²SCAN single point with Bader charges (5 atoms, 800 k-points): 1.8 min on 4 vCPUs (Intel Xeon)."]}}